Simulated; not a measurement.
{"formula": "Cs2RuF6", "space_group": "I4/mmm", "property": "band gap", "method": {"name": "HSE06, without phonons or spin–orbit coupling", "program": "dft", "known_error": "In our one test on a magnet of a 4d or 5d metal HSE06's gap was about 2 eV wider than the measured one, and in 44 magnetic insulators of 3d metals it missed by 0.7 eV on average."}, "notes": ["Whether the gap is direct is judged in the zone of the magnetic cell, which is 4 times as large as the crystal's primitive cell and folds its bands.", "Excitations within a partly filled d shell can absorb light far below this gap.", "The remaining notes are on the crystal's structure and ground state.", "r²SCAN can choose the wrong magnetic order, or give one to a crystal that really has none."], "caution": "The crystal's structure or ground state is in some doubt; see the notes after the results.", "structure": {"cell": {"a": 6.498, "c": 8.734}, "sites": [["Cs", "4d", 0, 0.5, 0.25], ["Ru", "2a", 0, 0, 0], ["F", "4e", 0, 0, 0.2166], ["F", "8h", 0.2119, 0.2119, 0]], "relaxed_in": "r²SCAN", "starting_structure": "a calculated one from the Alexandria database"}, "values": {"band_gap_eV": 2.57, "gap_type": "direct", "least_direct_gap_eV": 2.57}, "ground_state": {"method": "r²SCAN", "program": "dft", "energy_above_hull_meV_per_atom": 0, "band_gap_eV": 0.71, "magnetic_order": "antiferromagnetic", "kind_of_order_is_decided_in_this_method": false}, "notes_on_the_results": {"notes": ["The remaining notes are on the crystal's structure and ground state.", "The crystal's relaxation began in space group Fm-3m with 9 atoms in the primitive cell, and didn't keep that symmetry.", "The magnetic order is undecided, since the lowest states are too close to rank with confidence.", "The ground state leaves out spin–orbit coupling, which is strong on Ru, and can change or remove the moments, and with them the order and any gap."]}, "run_times": {"this_property": ["HSE06 single point with band energies (36 atoms, 12 k-points, bands at 3 k-points, spin-polarised): 70 s on 32 vCPUs (AMD EPYC)."]}}